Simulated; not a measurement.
{"reaction": "[CrO₂(OH)₂] + H₄SiO₄ ⇌ [CrO₂(H₃SiO₄)(OH)] + H₂O", "what": "Exchange of hydroxide, oxide or water for H₄SiO₄, to give Cr(VI) with 1 × silicate, at a net charge of 0", "ligand": {"name": "silicate", "as_a_neutral_molecule": "H₄SiO₄", "SMILES_without_its_movable_protons,_and_with_its_donors_numbered": "[O-:1][Si]([O-:2])([O-:3])[O-:4]"}, "about": "An equilibrium in water at 25 °C and infinite dilution, of the sort that decides what wet etches, cleans and polishes dissolve and keep in solution. A complex here has one central atom, and is given in its lowest form found, with whatever number of bound waters that has. Ions and ligands are crossed to fill series, so many of these species would really precipitate, polymerise or react further, or form too slowly to be seen, and none of that is considered.", "series": ["Exchange of hydroxide, oxide or water for H₄SiO₄, to give M(VI) with 1 × silicate, at a net charge of 0", "Exchange of hydroxide, oxide or water for L, with a charge of 0, to give Cr(VI) with 1 × L, at a net charge of 0", "Exchange of hydroxide, oxide or water for H₄SiO₄, to give Cr(VI) with n × silicate, at a net charge of 0", "Exchange of hydroxide, oxide or water for H₄SiO₄, to give Cr(VI) with 1 × silicate, at a net charge of q"], "method": {"solvent": "There are two models of the water, both inside a continuum. The fuller one gives each solute 12 explicit outer waters, beyond any that are bound to its centre. The other has no outer waters. The continuum has no hydrogen bonds, and hydrates small or highly charged ions too weakly, so without outer waters a reaction that neutralises charge is often too favourable by many powers of ten.", "structures": "The learned potential OrbMol-v2, with a cheap continuum and corrections from DFT, searched the number of bound waters, the donors, the protons' places, the shape and the conformation. The lowest forms were then relaxed in B3LYP-D4 by PySCF, in C-PCM water with SMD's radii, with def2-SVP on H to F, def2-TZVP on heavier atoms (less the main groups' f functions), and diffuse functions on N, chalcogens and halogens. They were ranked by their free energy in ωB97M-V, the main method, less 8 kJ/mol for each bound water, which is our estimate of its gain from outer waters. The lowest was given outer waters, as were any close second and any likely form with one or two more bound waters, which may last only among outer ones. The lowest of those was then taken, by that method and the potential's vibrations, or by DFT's own where those were in doubt. It's used in every method. The model with no outer waters uses the form from which that cluster was begun, which needn't be its own lowest. Except under its clusters, a species is described below as it is with no outer waters.", "outer_waters": "The learned potential searched about 250 arrangements of the outer waters on that form, and B3LYP-D4 relaxed the whole of the likeliest cluster in which the solute keeps its protons and ligands. Its vibrations are from one-sided differences of DFT's forces, less the potential's estimate of their anharmonic error. A solute X has the chemical potential of X(H₂O)₁₂, less that of (H₂O)₁₂ at a twelfth of the liquid's concentration. One minimum so stands for the liquid's many arrangements. Bound waters may come off as it relaxes, which leaves more than 12 outer ones, and those further ones are subtracted at water's own chemical potential. The solute's conformation isn't searched again among the waters, so it may keep an inner hydrogen bond that they would really open. A free ligand, or an ion with only water's ligands, usually has the mean of two or three independent searches. Any CCSD(T) value with outer waters is ωB97M-V's, plus what CCSD(T) changes in the reaction without them, in which each proton is for this counted as H₃O⁺ less H₂O. There is none if a species has another form among the waters.", "free_energies": "All methods share the terms for nuclear motion: a rigid rotor with B3LYP-D4's unscaled harmonic vibrations, from differences of its forces, with Grimme's free-rotor entropy for modes under about 100 cm⁻¹. Small imaginary wavenumbers, which waters' nearly free turns often give, count as real. The terms include the spin's multiplicity and the symmetry number, which for a complex and its clusters is that of its donors on the nearest ideal polyhedron, halved if it's chiral and its ligand isn't. A linear complex has the whole molecule's, if that is larger. Other forms, conformers and orbital degeneracy aren't counted. Solutes are at 1 mol/L, and water is the pure liquid.", "stand_ins": "So it searched again, with a closed-shell element standing in for the centre, for the outer waters of [CrO₂(OH)₂], and for the outer waters of [CrO₂(H₃SiO₄)(OH)]. DFT relaxed both results with the real element, and the second was taken if it was clearly lower or a new form.", "energies": "Final energies are single points by PySCF, in the def2-TZVPD basis with density fitting, in SMD's continuum of water at 25 °C, with SMD18's radii for Br and I and at least 2 Å for each metal. Elements past Kr have def2's scalar-relativistic core potentials, and there is no other relativity, no spin–orbit coupling and no counterpoise correction. The second continuum is C-PCM, with 1.2 times the van der Waals radii (1.32 Å for H, and at least 2.4 Å for metals) and no surface tensions. The values in a vacuum are on the same structures. There most ions with two or more negative charges don't bind their last electrons, which only the basis holds in. CCSD(T) is a composite estimate of its basis limit in a vacuum, with ωB97M-V's solvation energy added: Hartree–Fock in quadruple zeta, MP2's correlation extrapolated from triple and quadruple zeta (both by PySCF), and Psi4's DLPNO-CCSD(T) less its local MP2 in triple zeta, with its normal cut-offs, but for a tight one on pairs and looser ones on triples. The bases are jun-cc-pV(n+d)Z for H, B to F and Al to Cl, cc-pwCVnZ for the d block, and aug-cc-pwCVnZ less its highest diffuse shell for the heavier p block, with core potentials from Cu on. The d block's outer cores and the heavier p block's d shells are correlated, and other cores are frozen. On 14 small reactions of ours, the local approximation was 0.014 eV (0.6% of their mean size) from canonical CCSD(T) on average, and at most 0.04 eV (3%), and bound every complex a little too weakly. The local approximation can err more for a metal's oxo ions than for other species. On seven such reactions it was within 0.04 eV of canonical CCSD(T) for four, and off by 1.0, 2.2 and 2.3 powers of ten for the rest, the last being for HMnO₄'s pKa with no outer waters, which it puts at −2.0 against the canonical −4.3 (about 50% off).", "water": "With outer waters, a water molecule's chemical potential is the step from (H₂O)₁₂ to (H₂O)₁₃, by the means of about 16 searches of each. Without them, it's that of one molecule in the continuum, at 55.34 mol/L.", "properties": "Charges, spins and Wiberg's bond orders are of ωB97M-V's orbitals in SMD, in intrinsic atomic orbitals that are built on the free atoms' Hartree–Fock orbitals. The frontier levels are that calculation's too, where the lowest empty one is often a diffuse state, and the dipole is about the centre of mass.", "tests": "Of 464 species that were searched again with twice the starts, 13 came out over 14 kJ/mol lower with outer waters, which is 2.5 powers of ten in a constant, and 13 as much higher. The largest fall was 25 kJ/mol. Of 925 searches of outer waters on ions that had several, 1 ended over 25 kJ/mol above their middle one, or the lower of two. Such a stray is left out, but wouldn't be noticed in a complex with a ligand, which nearly always has only one. In 189 reactions with no outer waters, ωB97M-V/def2-QZVPPD was 2.9 kJ/mol from the main method on average (4.2% of their free energies' mean size). In 189 reactions with no outer waters, ωB97M-V by Psi4 was 0.9 kJ/mol from the main method on average (1.3% of their free energies' mean size).", "runs": "The runs below include those on rival forms, whose warnings needn't apply to the forms that are used."}, "doubts": ["Some of these results are doubtful; see the notes after them."], "no_value_with_outer_waters": "No cluster of [CrO₂(H₃SiO₄)(OH)] lasted in DFT: in 5 attempts, a hydroxide or hydronium ion split off.", "results": [{"model": "with no outer waters", "equation": "[CrO₂(OH)₂] + H₄SiO₄ ⇌ [CrO₂(H₃SiO₄)(OH)] + H₂O", "known_error": "We found too few measured constants of this sort to check it. As a rough guide, this is the check of our binding constants. Against 553 binding constants that were measured, or follow from measured constants, ωB97M-V's values with no outer waters were 9.3 powers of ten off on average (185% of their mean size), with a mean error of +9.3.", "log₁₀ K of exchange": {"ωB97M-V": -1.2, "PBE0-D3(BJ)": -0.9, "r²SCAN-D4": -1.1, "LC-ωPBE-D3(BJ)": -0.7, "CCSD(T)": -0.3}, "agreement": "The 5 methods agree in sign, and span 0.9, or 75% of ωB97M-V's value. They share the structures and the model of the water, whose errors aren't in that spread.", "in_another_continuum": {"ωB97M-V in C-PCM": -0.8}}], "free_energy's_parts_kJ_per_mol": {"ωB97M-V energy in a vacuum": -4.0, "ωB97M-V SMD solvation": -4.0, "B3LYP-D4 nuclear motion, with spin and symmetry": 14.7, "total with no outer waters": 6.8}, "species": [{"species": "[CrO₂(OH)₂]", "spin": "singlet", "coordination_number": 4, "shape": "tetrahedral", "bonds_to_the_centre": [{"donor": "O", "B3LYP-D4_lengths_Å": [1.563, 1.567], "ωB97M-V_bond_orders": [1.8, 1.78]}, {"donor": "OH", "B3LYP-D4_lengths_Å": [1.745, 1.745], "ωB97M-V_bond_orders": [0.86, 0.86]}], "ωB97M-V_charges_e": {"Cr": 1.5, "OH, on average": -0.29, "O, on average": -0.46}, "most_positive_proton": {"on": "O", "ωB97M-V_charge_e": 0.434, "B3LYP-D4_bond_length_Å": 0.977}, "ωB97M-V_levels_eV": {"highest filled": -11.631, "lowest empty": -1.457}, "ωB97M-V_dipole_D": 4.9, "ωB97M-V_SMD_solvation_energy_kJ_per_mol": -52.8, "CCSD_T1_diagnostic": 0.0364, "B3LYP-D4_zero_point_energy_kJ_per_mol": 88.1, "symmetry_number": 2, "searched": {"relaxations by the learned potential": 264, "constitutions ranked by DFT": 10, "forms that DFT began to relax": 7}, "its_clusters_with_outer_waters": [{"hydrogen_bonds_given_to_the_outer_waters": 2, "hydrogen_bonds_taken_from_them": 3, "ωB97M-V_charge_on_them_e": 0.17, "B3LYP-D4_bonds_to_the_centre_Å": {"O": [1.57, 1.574], "OH": [1.712, 1.745]}, "ωB97M-V_chemical_potential_less_that_with_no_outer_waters_kJ_per_mol": 12.2}, {"hydrogen_bonds_given_to_the_outer_waters": 2, "hydrogen_bonds_taken_from_them": 3, "ωB97M-V_charge_on_them_e": 0.18, "B3LYP-D4_bonds_to_the_centre_Å": {"O": [1.571, 1.579], "OH": [1.722, 1.729]}, "ωB97M-V_chemical_potential_less_that_with_no_outer_waters_kJ_per_mol": 8.1}]}, {"species": "H₄SiO₄", "spin": "singlet", "the_ligands'_movable_protons_are_on": {"O": 4}, "most_positive_proton": {"on": "O", "ωB97M-V_charge_e": 0.428, "B3LYP-D4_bond_length_Å": 0.969}, "ωB97M-V_most_negative_donor's_charge_e": -0.92, "ωB97M-V_levels_eV": {"highest filled": -11.719, "lowest empty": 0.585}, "ωB97M-V_dipole_D": 0.04, "ωB97M-V_SMD_solvation_energy_kJ_per_mol": -61.8, "CCSD_T1_diagnostic": 0.011, "B3LYP-D4_zero_point_energy_kJ_per_mol": 146.7, "symmetry_number": 2, "searched": {"relaxations by the learned potential": 176, "constitutions ranked by DFT": 1, "forms that DFT began to relax": 5}, "its_clusters_with_outer_waters": [{"hydrogen_bonds_given_to_the_outer_waters": 4, "hydrogen_bonds_taken_from_them": 5, "ωB97M-V_charge_on_them_e": 0.13, "ωB97M-V_chemical_potential_less_that_with_no_outer_waters_kJ_per_mol": 3.9}, {"hydrogen_bonds_given_to_the_outer_waters": 4, "hydrogen_bonds_taken_from_them": 5, "ωB97M-V_charge_on_them_e": 0.13, "ωB97M-V_chemical_potential_less_that_with_no_outer_waters_kJ_per_mol": 3.7}, {"hydrogen_bonds_given_to_the_outer_waters": 4, "hydrogen_bonds_taken_from_them": 5, "ωB97M-V_charge_on_them_e": 0.12, "ωB97M-V_chemical_potential_less_that_with_no_outer_waters_kJ_per_mol": 6.5}]}, {"species": "[CrO₂(H₃SiO₄)(OH)]", "spin": "singlet", "coordination_number": 4, "shape": "tetrahedral", "bonds_to_the_centre": [{"donor": "O of H₃SiO₄", "B3LYP-D4_lengths_Å": [1.737], "ωB97M-V_bond_orders": [0.79]}, {"donor": "O", "B3LYP-D4_lengths_Å": [1.562, 1.567], "ωB97M-V_bond_orders": [1.81, 1.79]}, {"donor": "OH", "B3LYP-D4_lengths_Å": [1.739], "ωB97M-V_bond_orders": [0.89]}], "ωB97M-V_charges_e": {"Cr": 1.5, "H₃SiO₄": -0.34, "O, on average": -0.44, "OH": -0.27}, "the_ligands'_movable_protons_are_on": {"O": 3}, "most_positive_proton": {"on": "O", "ωB97M-V_charge_e": 0.437, "B3LYP-D4_bond_length_Å": 0.978}, "ωB97M-V_levels_eV": {"highest filled": -11.612, "lowest empty": -1.641}, "ωB97M-V_dipole_D": 7.19, "ωB97M-V_SMD_solvation_energy_kJ_per_mol": -87.7, "CCSD_T1_diagnostic": 0.0299, "B3LYP-D4_zero_point_energy_kJ_per_mol": 177.0, "symmetry_number": 1, "searched": {"relaxations by the learned potential": 220, "constitutions ranked by DFT": 10, "forms that DFT began to relax": 9}, "B3LYP-D4_harmonic_wavenumbers_cm⁻¹": "13 41 60 138 188 213 220 243 260 282 311 332 341 358 381 392 413 572 736 767 781 792 804 882 928 959 961 1055 1067 3690 3798 3805 3809", "B3LYP-D4_atoms_Å": "Cr 0.000 0.000 0.000; O -1.581 -0.277 -0.663; Si -2.411 -1.215 -1.731; O -3.958 -0.773 -1.475; O -1.934 -0.984 -3.272; O -2.054 -2.753 -1.335; O -0.067 -0.089 1.563; O 0.539 1.600 -0.418; O 0.992 -1.069 -0.560; H -4.660 -1.119 -2.047; H -2.196 -0.178 -3.743; H -2.235 -3.471 -1.961; H 1.052 1.673 -1.247"}], "notes_on_the_results": {"doubts": ["[CrO₂(OH)₂]: CCSD's T1 diagnostic is large, at 0.036, so CCSD(T) is less sure than usual.", "[CrO₂(OH)₂]: Other clusters with outer waters were dropped as DFT relaxed them (in 6 attempts, a hydroxide or hydronium ion split off), so any that lasted may be untypical."]}, "run_times": ["a search by a learned potential (OrbMol-v2, with a cheap continuum), with single points by B3LYP-D4 in C-PCM water in PySCF, 3 runs (3 to 13 atoms): 18 to 126 s each on 8 vCPUs (AMD EPYC).", "relaxation of the likeliest forms by B3LYP-D4 in C-PCM water, in PySCF, 4 runs (3 to 10 atoms): 17 to 197 s each on 4 vCPUs (AMD EPYC).", "a search by a learned potential (OrbMol-v2, with a cheap continuum), with single points and forces by B3LYP-D4 in C-PCM water in PySCF (13 atoms): 96 s on 8 vCPUs (Intel Xeon).", "vibrations by B3LYP-D4 in C-PCM water, in PySCF, 3 runs (3 to 9 atoms): 5 to 172 s each on 4 vCPUs (AMD EPYC).", "def2-TZVPD single points in PySCF, in four functionals in SMD water, and in ωB97M-V also in C-PCM and a vacuum, 11 runs (3 to 13 atoms): 11 to 455 s each on 4 vCPUs (AMD EPYC, Intel Xeon).", "a search for forms with more bound waters by a learned potential (OrbMol-v2, with a cheap continuum), with single points by B3LYP-D4 in C-PCM water in PySCF, 2 runs (10 to 16 atoms): 20 to 45 s each on 8 vCPUs (AMD EPYC).", "a search of outer waters by a learned potential (OrbMol-v2, with a cheap continuum), 7 runs (43 to 49 atoms): 416 to 856 s each on 32 vCPUs (AMD EPYC, Intel Xeon).", "relaxation with outer waters by B3LYP-D4 in C-PCM water, in PySCF, 11 runs (43 to 49 atoms): 342 to 3,685 s each on 16 vCPUs (AMD EPYC, Intel Xeon).", "a search of outer waters by a learned potential (OrbMol-v2, with a cheap continuum), with a closed-shell stand-in for the centre, 4 runs (43 to 49 atoms): 817 to 998 s each on 32 vCPUs (AMD EPYC).", "vibrations with outer waters by B3LYP-D4 in C-PCM water, in PySCF, 5 runs (43 to 45 atoms): 1,294 to 2,006 s each on 32 vCPUs (AMD EPYC, Intel Xeon).", "def2-TZVPD single points in PySCF, in three functionals in SMD water, 5 runs (43 to 45 atoms): 561 to 1,021 s each on 16 vCPUs (AMD EPYC, Intel Xeon).", "a search by a learned potential (OrbMol-v2, with a cheap continuum), with single points and forces by B3LYP-D4 in C-PCM water in PySCF (19 atoms): 239 s on 16 vCPUs (AMD EPYC).", "relaxation of the likeliest forms by B3LYP-D4 in C-PCM water, in PySCF (16 atoms): 693 s on 8 vCPUs (AMD EPYC).", "vibrations by B3LYP-D4 in C-PCM water, in PySCF (13 atoms): 178 s on 16 vCPUs (Intel Xeon)."]}